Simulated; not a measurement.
{"formula": "Li4Ce3Sn4", "space_group": "Immm", "property": "relaxed structure and formation energy", "method": {"name": "r²SCAN", "program": "dft", "known_error": "On alloys and other crystals with few anions or none in our tests, it missed measured formation enthalpies by 0.05 eV per atom and volumes by 1.5% on average. Its competing phases and elements may have used any of our builds. Put on one zero, their energies agreed within 0.13 meV per atom in nine of ten, but about one magnetic run in fifty ended in another state."}, "notes": ["A learned potential took the relaxation's first steps, and DFT finished it. No distortion of lower symmetry was looked for, except any that an order of spins or orbitals brings, so the crystal may be unstable against one.", "The states at the Fermi level are averaged over about 0.1 eV.", "A label such as Ce1 counts that element's sites, in the structure's order.", "The formation energy is relative to bcc Li, fcc Ce and grey Sn.", "Our list of phases has no other structure of this formula, so none was compared.", "r²SCAN leaves the 4f electron of trivalent Ce at the Fermi level, which can make an insulator a metal. A partly filled 4f shell has several states in r²SCAN, and a calculation can end in one that is up to 0.1 eV per atom above the lowest. r²SCAN puts grey tin, the reference for Sn, about 0.1 eV per atom too far below white tin, the metal (against the real difference in Mehl et al., arXiv:2010.07168). So a metal's formation energy can be about 0.1 eV too high for each Sn atom, as our fit to measured intermetallics also finds, with a wide scatter. That changes its energy above the hull only where elemental Sn is a competing phase.", "r²SCAN can give a metal moments that are too large, or that the real one lacks, and can choose the wrong order.", "The moment on Ce is the spin alone, without the orbital moment, which opposes the spin and is usually larger."], "caution": "Some of these results are doubtful; see the notes after them.", "values": {"formation_energy_eV_per_atom": -0.7, "energy_above_hull_meV_per_atom": 0, "cohesive_energy_eV_per_atom": 3.54, "band_gap_eV": 0.0, "states_at_fermi_level_per_eV_per_atom": 0.33, "unenhanced_sommerfeld_coefficient_mJ_per_K2_per_mol_of_atoms": 0.77, "density_g_per_cm3": 5.71, "volume_Å3_per_atom": 24.42, "magnetic_order": "antiferromagnetic", "kind_of_order_is_decided_in_this_method": true, "net_moment_μB_per_formula_unit": 0.0, "formation_energy_with_spin_orbit_eV_per_atom": -0.702, "band_gap_with_spin_orbit_eV": 0.0, "states_at_fermi_level_with_spin_orbit_per_eV_per_atom": 0.33, "dimensions_of_bonding": 3, "is_polar": false, "nearest_neighbours_Å": {"Li–Li": 2.76, "Li–Sn": 2.81, "Ce–Sn": 3.24, "Li–Ce": 3.33}, "neighbours": {"Li": "1 Li at 2.76 Å, 4 Sn (1 at 2.81, 2 at 2.82 and 1 at 2.88 Å) and 3 Ce (2 at 3.33 and 1 at 3.36 Å)", "Ce1": "6 Sn (4 at 3.24 and 2 at 3.32 Å) [octahedron, angles 86 to 94°]", "Ce2": "6 Li (4 at 3.33 and 2 at 3.36 Å), 8 Sn (2 at 3.39, 4 at 3.44 and 2 at 3.86 Å) and 3 Ce (1 at 4.09 and 2 at 4.17 Å)", "Sn1": "2 Li at 2.81 Å, 1 Sn at 2.85 Å and 6 Ce (2 at 3.24 and 4 at 3.44 Å)", "Sn2": "6 Li (4 at 2.82 and 2 at 2.88 Å) and 5 Ce (1 at 3.32, 2 at 3.39 and 2 at 3.86 Å)"}, "lowest_mixture_of_other_formulas": [{"formula": "Li8Ce7Sn10", "space_group": "Cmmm", "share_of_atoms": 0.568, "formation_energy_eV_per_atom": -0.701, "structure_is_by_analogy": true}, {"formula": "LiCeSn", "space_group": "P6_3mc", "share_of_atoms": 0.341, "formation_energy_eV_per_atom": -0.713, "structure_is_from": "the Materials Project"}, {"formula": "Li3Sn", "space_group": "R-3m", "share_of_atoms": 0.091, "formation_energy_eV_per_atom": -0.432, "structure_is_from": "our own calculations"}], "energy_above_that_mixture_meV_per_atom": -20}, "structure": {"cell": {"a": 4.739, "b": 7.275, "c": 15.581}, "sites": [["Li", "8l", 0, 0.3105, 0.328], ["Ce", "2a", 0, 0, 0], ["Ce", "4j", 0.5, 0, 0.3688], ["Sn", "4h", 0, 0.1957, 0.5], ["Sn", "4i", 0, 0, 0.2134]], "relaxed_in": "r²SCAN", "before_relaxation": {"source": "a calculated one from the Open Quantum Materials Database", "space_group": "Immm", "cell": {"a": 4.741, "b": 7.251, "c": 15.627}, "sites": [["Li", "8l", 0, 0.3114, 0.3283], ["Ce", "2a", 0, 0, 0], ["Ce", "4j", 0.5, 0, 0.3693], ["Sn", "4h", 0, 0.1973, 0.5], ["Sn", "4i", 0, 0, 0.2141]]}}, "notes_on_the_results": {"notes": ["The values with spin–orbit coupling rest on a further run, with no atom moved and the spins started along c. All the others leave it out. The coupling's change in the states at the Fermi level is only rough, above all near a band's edge, since its tetrahedra aren't corrected for the bands' curvature.", "The hull is built from a list of measured and predicted phases of these elements, in the same method. Most of those were relaxed by a learned potential and then loosely by DFT, which in a few left the potential's cell as it was. Where a further search of such a phase's structure and magnetic order ended lower and lowers the hull, that result counts.", "The relaxed crystal is itself among the listed phases, one from OQMD.", "In its magnetic order, a distortion shifts atoms by up to 0.03 Å, which is averaged out in the structure that is given."]}, "run_times": {"relaxation_and_ground_state": ["The learned potential PET-MAD, first guess at the structure, which DFT may not use (11 atoms): 11 s on 4 vCPUs (AMD EPYC).", "r²SCAN single point (11 atoms, 48 k-points, spin-polarised): 73 s on 4 vCPUs (Intel Xeon).", "r²SCAN single point, 15 runs (spin-polarised): from 44 s (11 atoms, 200 k-points, light settings) to 4.3 min (22 atoms, 120 k-points, light settings) on 16 vCPUs (Intel Xeon), summing to 32 min.", "r²SCAN single point, 2 runs (22 atoms, spin-polarised): 60 min (192 k-points) and 86 min (6×6×6 k-mesh) on 32 vCPUs (Intel Xeon).", "r²SCAN relaxation, 2 runs (11 atoms, spin-polarised): 2.7 min (160 k-points, 6 steps) and 4.3 min (432 k-points, 5 steps) on 16 vCPUs (Intel Xeon).", "r²SCAN relaxation (22 atoms, 80 k-points, spin-polarised, 7 steps): 32 min on 32 vCPUs (Intel Xeon).", "r²SCAN single point (11 atoms, 200 k-points, light settings): 23 s on 4 vCPUs (Intel Xeon).", "r²SCAN single point, 2 runs (22 atoms, spin-polarised): 90 s (120 k-points, light settings) and 4.2 min (6×6×6 k-mesh) on 16 vCPUs (Intel Xeon).", "r²SCAN relaxation (22 atoms, 80 k-points, spin-polarised, 5 steps): 1.9 min on 16 vCPUs (Intel Xeon).", "r²SCAN single point with band energies (22 atoms, 6×6×6 k-mesh, bands at 258 k-points, spin-polarised): 6.0 min on 16 vCPUs (Intel Xeon).", "r²SCAN single point with density of states (22 atoms, 48 k-points, 384-point k-mesh for the density of states, spin-polarised): 1.9 min on 16 vCPUs (Intel Xeon).", "r²SCAN+SOC single point with density of states (22 atoms, 48 k-points, 384-point k-mesh for the density of states): 6.6 min on 16 vCPUs (Intel Xeon).", "Together these used 112 vCPU-hours."]}}